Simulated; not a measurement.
{"formula": "TiMn2", "space_group": "P6_3/mmc", "property": "optical response and colour of a metal", "method": {"name": "r²SCAN", "program": "dft", "known_error": "In our tests on 21 metals, its reflectance near 633 nm missed the measured one by 4 percentage points in the median, but by 19 to 28 in copper, TiN and AuAl₂, and in an earlier test by 38 in VN."}, "notes": ["The spectrum is that of independent particles, without local fields or spin–orbit coupling. The free electrons' damping isn't calculated, but taken as 0.1 eV. The transitions between bands are smeared by 0.1 eV, and their lifetimes, which would smooth peaks and dips, are left out.", "A reflectance is a flat surface's at normal incidence, and the colour is that of its mirror reflection in daylight. They and ε are means over polarisations. The film is free-standing and has that mean ε, and the sunlight is AM1.5G. The sphere is far smaller than the wavelength, and a value for a range is a mean over photon energy. The dip is the lowest clear local minimum from 390 to 750 nm, and its place is only rough.", "These are the figures of the magnetic order that is given, and can change much with that order. The plasma energy and colour can be far off if the moments are false. Its magnetic order, with its orbitals, has less symmetry than the structure, and so adds to any difference between polarisations. Domains, or warmth, would average that part out.", "The lowest plasmon is taken as the first energy at which ε₁ rises through zero with an ε₂ under 2, or under 5 if that zero is sharp. The strongest peak of energy loss can lie far higher. Over 8 eV ε₁ often grazes zero, so the plasmon can be many eV wide, and another zero could have counted. Its energy hasn't been tested against measurement.", "The remaining notes are on the crystal's structure and ground state.", "r²SCAN can give a metal moments that are too large, or that the real one lacks, and can choose the wrong order."], "caution": "The crystal's structure or ground state is in some doubt; see the notes after the results.", "values": {"unscreened_plasma_energy_of_free_electrons_eV": 2.01, "polarisation_of_plasmon_and_onset": "along c", "lowest_plasmon_eV": 16.82, "interband_onset_eV": null, "reflectance_percent": {"450 nm": 53, "550 nm": 55, "633 nm": 57, "650 nm": 57}, "permittivity_at_633_nm": {"ε1": 2.4, "ε2": 27}, "dip_in_reflectance": {"wavelength_nm": 480, "reflectance_percent": 53}, "interband_ε2": {"0.5 eV": 38, "0.75 eV": 42, "1 eV": 44, "1.25 eV": 44, "1.5 eV": 37, "2 eV": 27, "3 eV": 21, "5 eV": 8.8}, "colour_CIELAB": {"L*": 79, "a*": 2, "b*": 2, "C*": 3}, "sunlight_absorbed_by_an_opaque_piece_percent": 42, "daylight_through_a_10_nm_film_percent": 19, "width_of_hyperbolic_range_eV": null, "absorption_of_a_small_sphere_in_water_um2_per_um3": {"400 to 700 nm": 11, "700 to 1350 nm": 3.4}, "mean_interband_ε2_from_800_to_2500_nm": 42}, "structure": {"cell": {"a": 4.985, "c": 7.91}, "sites": [["Ti", "4f", "1/3", "2/3", 0.0695], ["Mn", "2a", 0, 0, 0], ["Mn", "6h", 0.8277, 0.6554, 0.25]], "relaxed_in": "r²SCAN", "starting_structure": "a measured one from the Crystallography Open Database"}, "ground_state": {"method": "r²SCAN", "program": "dft", "energy_above_hull_meV_per_atom": 0, "magnetic_order": "antiferromagnetic"}, "notes_on_the_results": {"notes": ["The free electrons' plasma energy is 2.01 eV (1.6 across c and 2.7 along c). The plasmon is given for light polarised along c, where the crystal conducts best. That polarisation's ε₁ first rises through zero at 0.39 eV, but with an ε₂ of 52 that is too damped to count as a plasmon. The lowest zero that is sharp, or has little loss, is the plasmon at 16.82 eV.", "Up to 8 eV, the mean ε₂ of the transitions between bands has a local peak of 45 at 1.1 eV. For light polarised along c, the ε₂ of the transitions between bands is already over 1 at 0.3 eV, the lowest energy that is looked at, so no onset is given. A clear window, in which it stays under 1 just above the plasmon, is looked for only where the plasmon lies under 5 eV.", "At 633 nm, depending on the polarisation, the reflectance runs from 56 to 59%, a contrast of 3 points.", "The absorption of a small sphere of it in water has no strong, clear peak between 0.5 and 5 eV, but rises to 59 μm² per μm³ by 5 eV. The sphere's plasmon needs ε₁ near −3.5 and a small ε₂.", "From 2.04 eV to 2.28 eV, ε₁ is negative for one polarisation and positive for another, and that is the widest of several such stretches. But to count as hyperbolic it has to be larger in size than ε₂ in both, and no such range is 0.05 eV wide. Within that stretch it comes nearest at 2.20 eV, where ε is 1.7 + 23i across c and −0.68 + 23i along c.", "The order of its spins splits polarisations that the structure makes alike, so its contrast between polarisations and any hyperbolic range may owe something to that order, and aren't given as values.", "The remaining notes are on the crystal's structure and ground state.", "Its volume ends 6% larger than in the measured structure from which it began, which is beyond the usual error.", "In its magnetic order, a distortion strains the crystal by up to 1.7% and shifts atoms by up to 0.09 Å, which is averaged out in the structure that is given."]}, "run_times": {"this_property": ["r²SCAN single point with independent-particle optics (24 atoms, 280 k-points, 225 empty bands, spin-polarised): 4.4 h on 16 vCPUs (AMD EPYC)."]}}